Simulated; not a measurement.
{"material": "amorphous La₂O₃", "defect": "Ir in place of La", "method": "These results are calculated by density functional theory, in the hybrid HSE06 unless a key names another functional. The film is modelled by 6 periodic cells, with no surface, which were chosen from 9 for a low energy and a wide gap. First the learned potential PET-MAD-S 1.6 quenched them from the melt at about 400 K/ps, with springs to keep hot anions from pairing. r²SCAN then aged each by keeping whichever of over 100 local disturbances lowered it, and r²SCAN+rVV10 relaxed it to zero stress. Plain r²SCAN then relaxed its atoms once more. Each site is a random La atom of a cell. The film only relaxes about the defect, and isn't melted or annealed with it, so an impurity that was there during growth may be bonded otherwise. Our plane-wave PAW DFT code relaxed each charge at fixed volume and spin, first in r²SCAN (500 eV) from distorted starts and from the neighbouring charges' structures, and then in HSE06 (450 eV) from the best of those, at Γ. Spin–orbit coupling and zero-point motion are left out. Charged cells have Kumagai and Oba's correction, and vertical levels that of Gake et al., both in our own code, with the film's dielectric constants from perturbation theory in r²SCAN, at Γ in one to three of its cells.", "known_error": "In our tests, mostly on vacancies, H and main-group guests in oxides and nitrides, a site's thermodynamic level in HSE06 moved by 0.05 eV in VASP at the same structures (root mean square), by 0.2 in a cell four times as large, and by 0.2 with 60% more starts, which moved a mean of six sites by 0.1. Most hardly moved, and a few by 1 eV or more. Those starts moved HSE06's vertical levels by 0.4 eV, and formation energies in both HSE06 and r²SCAN by 0.2, apart from two sites in Si₃N₄. Where we compared them, HSE06's gaps of such cells lay from about 1.5 eV under measured ones (SiO₂ and AlN) to about 1 over (Nb₂O₅), so whether a level near an edge is in a real film's gap isn't settled.", "check_against_measurements": "In HSE06, eleven vertical levels in amorphous oxides were 0.9 eV from measured absorption, photoemission and detrapping energies (root mean square), which misses our bar of 0.6, though an absorption also has the attraction that these leave out. The error in a change was 1.2 eV, against 2.1 for predicting none. HSE06's thermodynamic levels in two silicate glasses failed against redox potentials in melts: under 80% of pairs were in order, and changes were worse than predicting none. A melt compensates each charge and these cells don't, and the errors follow the defect's charge, by about 1 eV for each unit.", "definitions": "A level is the Fermi level at which two relaxed charges are equal in energy, whatever barrier lies between them. A vertical level keeps the atoms of its first charge, and has no attraction between electron and hole. Each method's edges are its own highest filled and lowest empty levels of the same cell with nothing added. They can be tail states, and they and the film's own traps can lie on the miscoordinated atoms that a fast quench leaves. U is the level at which a charge gains an electron less that at which it loses one. It is given only at sites where every carrier is on or beside the defect, and the spin on the Ir changes in both steps with no bond between anions made or broken, so its mean needn't be the difference of the mean levels. A carrier counts as spread if under about half of it lies in a sphere of 15 atoms' volume. So small a cell can't hold a shallow, hydrogen-like state. A state with no unpaired electron is spin-restricted. Each method has its own state of each charge, which is the lowest that it found, except that one with a spread carrier has to be 0.7 eV lower to count, and one with a carrier trapped elsewhere 0.5 eV. Charges that weren't tried can be lower, as the film itself can trap further carriers. A bond is any contact within 0.45 Å of the covalent radii's sum that no third atom bridges at over 80°. Formation energies have the Fermi level at the method's own valence edge, and exchange atoms with fcc Ir and double hcp La. They leave out what the glass itself gained, where undoing the defect shows a gain. If the Ir held all the change, its formal valence would be the charge plus 3.", "charges_tried": ["+2", "+1", "0", "−1", "−2"], "sites": 4, "further_sites_left_out_as_their_cells_began_to_crystallise_in_the_search": ["site 3 of 6", "site 6 of 6"], "levels": [{"charges": "+2/+1", "above_valence_edge_in_hse06_ev": {"mean": 1.91, "standard_deviation": 0.3, "sites": 4}, "below_conduction_edge_in_hse06_ev": {"mean": 2.9, "standard_deviation": 0.23, "sites": 4}, "above_valence_edge_by_site_in_hse06_ev": [2.29, 1.67, 2.02, 1.68], "above_valence_edge_in_r2scan_ev": {"mean": 1.28, "standard_deviation": 0.21, "sites": 4}}, {"charges": "+1/0", "above_valence_edge_in_hse06_ev": {"mean": 2.01, "standard_deviation": 0.26, "sites": 4}, "below_conduction_edge_in_hse06_ev": {"mean": 2.81, "standard_deviation": 0.33, "sites": 4}, "above_valence_edge_by_site_in_hse06_ev": [1.97, 1.98, 1.72, 2.36], "above_valence_edge_in_r2scan_ev": {"mean": 1.41, "standard_deviation": 0.23, "sites": 4}}, {"charges": "0/−1", "above_valence_edge_in_hse06_ev": {"mean": 2.55, "standard_deviation": 0.19, "sites": 4}, "below_conduction_edge_in_hse06_ev": {"mean": 2.26, "standard_deviation": 0.18, "sites": 4}, "above_valence_edge_by_site_in_hse06_ev": [2.79, 2.43, 2.38, 2.61], "above_valence_edge_in_r2scan_ev": {"mean": 1.78, "standard_deviation": 0.19, "sites": 4}}, {"charges": "−1/−2", "above_valence_edge_in_hse06_ev": {"mean": 3.27, "standard_deviation": 0.34, "sites": 4}, "below_conduction_edge_in_hse06_ev": {"mean": 1.54, "standard_deviation": 0.4, "sites": 4}, "above_valence_edge_by_site_in_hse06_ev": [3.34, 2.95, 3.07, 3.73], "above_valence_edge_in_r2scan_ev": {"mean": 2.52, "standard_deviation": 0.34, "sites": 4}}, {"charges": "+2/0", "above_valence_edge_in_hse06_ev": {"mean": 1.96, "standard_deviation": 0.14, "sites": 4}, "below_conduction_edge_in_hse06_ev": {"mean": 2.85, "standard_deviation": 0.15, "sites": 4}, "above_valence_edge_by_site_in_hse06_ev": [2.13, 1.83, 1.87, 2.02], "above_valence_edge_in_r2scan_ev": {"mean": 1.34, "standard_deviation": 0.12, "sites": 4}}], "vertical_levels": [{"from_charge": "+2", "to_charge": "+1", "above_valence_edge_in_hse06_ev": {"mean": 2.86, "standard_deviation": 0.2, "sites": 4}, "below_conduction_edge_in_hse06_ev": {"mean": 1.95, "standard_deviation": 0.13, "sites": 4}, "above_valence_edge_by_site_in_hse06_ev": [3.08, 2.73, 2.97, 2.66]}, {"from_charge": "+1", "to_charge": "+2", "above_valence_edge_in_hse06_ev": {"mean": 0.8, "standard_deviation": 0.15, "sites": 4}, "below_conduction_edge_in_hse06_ev": {"mean": 4.01, "standard_deviation": 0.16, "sites": 4}, "above_valence_edge_by_site_in_hse06_ev": [0.88, 0.6, 0.93, 0.78]}, {"from_charge": "+1", "to_charge": "0", "above_valence_edge_in_hse06_ev": {"mean": 3.29, "standard_deviation": 0.25, "sites": 4}, "below_conduction_edge_in_hse06_ev": {"mean": 1.52, "standard_deviation": 0.28, "sites": 4}, "above_valence_edge_by_site_in_hse06_ev": [3.31, 2.95, 3.56, 3.35]}, {"from_charge": "0", "to_charge": "+1", "above_valence_edge_in_hse06_ev": {"mean": 0.93, "standard_deviation": 0.39, "sites": 4}, "below_conduction_edge_in_hse06_ev": {"mean": 3.88, "standard_deviation": 0.45, "sites": 4}, "above_valence_edge_by_site_in_hse06_ev": [0.86, 1.03, 0.44, 1.39]}, {"from_charge": "0", "to_charge": "−1", "above_valence_edge_in_hse06_ev": {"mean": 3.65, "standard_deviation": 0.25, "sites": 2}, "below_conduction_edge_in_hse06_ev": {"mean": 1.22, "standard_deviation": 0.17, "sites": 2}, "above_valence_edge_by_site_in_hse06_ev": [3.83, null, 3.48, null], "notes_on_hse06": ["At 2 of the 4 sites there is no value, as a carrier lay away from the defect, the orbital nearest the gap wasn't the defect's, the changed state wasn't found on it, or a calculation failed. The mean leaves such sites out."]}, {"from_charge": "−1", "to_charge": "0", "above_valence_edge_in_hse06_ev": {"mean": 1.4, "standard_deviation": 0.25, "sites": 4}, "below_conduction_edge_in_hse06_ev": {"mean": 3.42, "standard_deviation": 0.18, "sites": 4}, "above_valence_edge_by_site_in_hse06_ev": [1.77, 1.27, 1.31, 1.23]}, {"from_charge": "−1", "to_charge": "−2", "above_valence_edge_in_hse06_ev": {"mean": 3.99, "standard_deviation": 0.23, "sites": 4}, "below_conduction_edge_in_hse06_ev": {"mean": 0.82, "standard_deviation": 0.14, "sites": 4}, "above_valence_edge_by_site_in_hse06_ev": [4.29, 3.92, 4.01, 3.74]}, {"from_charge": "−2", "to_charge": "−1", "above_valence_edge_in_hse06_ev": {"mean": 1.9, "standard_deviation": 0.42, "sites": 4}, "below_conduction_edge_in_hse06_ev": {"mean": 2.91, "standard_deviation": 0.33, "sites": 4}, "above_valence_edge_by_site_in_hse06_ev": [2.28, 1.97, 2.04, 1.31]}], "u_by_charge_in_hse06_ev": {"+1": {"mean": 0.09, "standard_deviation": 0.49, "sites": 4}, "0": {"mean": 0.54, "standard_deviation": 0.25, "sites": 4}, "−1": {"mean": 0.72, "standard_deviation": 0.28, "sites": 4}}, "states_in_hse06": [{"charge": "+2", "sites_by_where_its_carriers_lie": {"on or beside the defect": 4}, "sites_where_it_is_the_lowest_of_the_charges_tried_somewhere_in_the_gap": 4, "sites_by_unpaired_electrons": {"2": 4}, "sites_by_element_with_most_spin": {"Ir": 4}, "spin_on_the_added_Ir_where_the_state_has_unpaired_electrons": {"mean": 1.19, "standard_deviation": 0.03, "sites": 4}, "bonds_of_the_added_Ir": {"O": {"mean_number": 6.0, "mean_length_angstrom": 2.0}}, "formation_energy_in_r2scan_ev": {"mean": 5.11, "standard_deviation": 0.26, "sites": 4}}, {"charge": "+1", "sites_by_where_its_carriers_lie": {"on or beside the defect": 4}, "sites_where_it_is_the_lowest_of_the_charges_tried_somewhere_in_the_gap": 2, "sites_by_unpaired_electrons": {"1": 4}, "sites_by_element_with_most_spin": {"Ir": 4}, "spin_on_the_added_Ir_where_the_state_has_unpaired_electrons": {"mean": 0.68, "standard_deviation": 0.03, "sites": 4}, "bonds_of_the_added_Ir": {"O": {"mean_number": 6.0, "mean_length_angstrom": 2.06}}, "formation_energy_in_r2scan_ev": {"mean": 6.38, "standard_deviation": 0.46, "sites": 4}}, {"charge": "0", "sites_by_where_its_carriers_lie": {"on or beside the defect": 4}, "sites_where_it_is_the_lowest_of_the_charges_tried_somewhere_in_the_gap": 4, "sites_by_unpaired_electrons": {"2": 2, "0": 2}, "sites_by_element_with_most_spin": {"Ir": 2}, "spin_on_the_added_Ir_where_the_state_has_unpaired_electrons": {"mean": 1.32, "standard_deviation": 0.06, "sites": 2}, "bonds_of_the_added_Ir": {"O": {"mean_number": 5.0, "mean_length_angstrom": 2.06}}, "formation_energy_in_r2scan_ev": {"mean": 7.79, "standard_deviation": 0.45, "sites": 4}}, {"charge": "−1", "sites_by_where_its_carriers_lie": {"on or beside the defect": 4}, "sites_where_it_is_the_lowest_of_the_charges_tried_somewhere_in_the_gap": 4, "sites_by_unpaired_electrons": {"1": 4}, "sites_by_element_with_most_spin": {"Ir": 4}, "spin_on_the_added_Ir_where_the_state_has_unpaired_electrons": {"mean": 0.75, "standard_deviation": 0.02, "sites": 4}, "bonds_of_the_added_Ir": {"O": {"mean_number": 4.0, "mean_length_angstrom": 2.04}}, "formation_energy_in_r2scan_ev": {"mean": 9.58, "standard_deviation": 0.57, "sites": 4}}, {"charge": "−2", "sites_by_where_its_carriers_lie": {"on or beside the defect": 4}, "sites_where_it_is_the_lowest_of_the_charges_tried_somewhere_in_the_gap": 4, "sites_by_unpaired_electrons": {"0": 3, "2": 1}, "sites_by_element_with_most_spin": {"Ir": 1}, "spin_on_the_added_Ir_where_the_state_has_unpaired_electrons": {"mean": 1.5, "sites": 1}, "bonds_of_the_added_Ir": {"O": {"mean_number": 3.5, "mean_length_angstrom": 2.09}, "La": {"mean_number": 0.5, "mean_length_angstrom": 3.36}}, "formation_energy_in_r2scan_ev": {"mean": 12.1, "standard_deviation": 0.79, "sites": 4}}], "film": {"cells": 6, "atoms_in_a_cell": {"La": 42, "O": 63}, "atoms_of_all_its_cells_by_number_of_bonds_in_r2scan": {"La": {"5": 21, "6": 139, "7": 86, "8": 6}, "O": {"3": 15, "4": 277, "5": 82, "6": 4}}, "density_in_r2scan_rvv10_g_per_cm3": 6.2, "static_dielectric_constant_in_r2scan": 27.33, "electronic_dielectric_constant_in_r2scan": 4.31, "gap_in_hse06_ev": 4.76, "gap_in_r2scan_ev": 3.74, "cells_found_to_trap_one_hole_stably_with_nothing_added_in_hse06": "6 of 6", "level_of_that_hole_above_valence_edge_in_hse06_ev": {"mean": 0.87, "standard_deviation": 0.08, "sites": 6}, "cells_found_to_trap_one_electron_stably_with_nothing_added_in_hse06": "6 of 6", "level_of_that_electron_above_valence_edge_in_hse06_ev": {"mean": 4.09, "standard_deviation": 0.18, "sites": 6}}, "run_times": ["a batch of r²SCAN relaxations in our DFT code, 208 runs (105 atoms): 15 to 925 s each on 16 vCPUs (AMD EPYC).", "a batch of HSE06 relaxations in our DFT code, 55 runs (105 atoms): 56 to 1,702 s each on 16 vCPUs (AMD EPYC).", "a batch of HSE06 single points in our DFT code, 6 runs (105 atoms): 711 to 1,204 s each on 16 vCPUs (AMD EPYC)."]}